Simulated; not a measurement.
{"material": "amorphous Bi₅₀Ti₅₀ oxide", "nominal_atomic_percent": {"Bi": 18.18, "O": 63.64, "Ti": 18.18}, "how_its_cells_were_made": "The learned potential PET-MAD-S 1.6 cooled 6 melts of about 99 atoms (starting temperature 3200 to 4000 K) at 70 to 87 K/ps, with its pressure corrected to DFT's, to 45% of their starting temperature, and then to 300 K in a few ps. VASP, in r²SCAN+rVV10 without spin, then relaxed each glass's atoms and volume at 0 K. Springs kept the hot anions from pairing. So fast a quench leaves more disorder than a real glass has, and the composition may really crystallise or unmix.", "cells": 6, "density": {"method": "The volume that VASP's r²SCAN+rVV10 gave after the learned potential's quench.", "known_error": "It was 4% from the measured density (root mean square) in 45 oxide glasses and dense films.", "g_per_cm3": 6.71}, "thermal_conductivity": {"method": "Calculated by the harmonic theory of Allen and Feldman, in r²SCAN+rVV10 without spin, by our plane-wave PAW DFT code. That relaxed each cell's atoms again at its volume, to 0.003 eV/Å, and found its force constants by perturbation theory, at 500 eV and Γ. They were interpolated to 4×4×4 wavevectors, with the long-ranged forces of the Born charges. A mode's diffusivity sums its couplings to the others by the heat flux, and we gave that sum's delta function a Gaussian's standard deviation of 0.99 to 1 meV, which is four spacings of the lower half of the modes. The modes have Bose–Einstein statistics, and the structure is frozen at every temperature. Anharmonicity, the long free paths of sound waves, any electrons' heat and a film's interfaces are left out.", "known_error": "It usually reads low, and it failed its check on films. For about 55 bulk oxide glasses at room temperature, it gave a median 0.8 of the measured value, and 0.65 to 1.1 for eight in ten. About a quarter of those were measured as diffusivities, which we multiplied by our own heat capacities. For 19 oxide and nitride films the median was 0.8 too, but that range was 0.5 to 1.6, and it predicted the changes between one laboratory's films no better than assuming none. In–Zn and In–Ga–Zn oxides read 0.45 to 0.75, and no oxide of Hf or Zr could be checked. Other temperatures are nearly unchecked, and the cold values can be much lower still, as Si₃N₄'s was at 100 K.", "numerical_tests": "In tests on three to fourteen oxide cells each, other k-points, a higher cutoff or HSE06 moved the value at 300 K by under 2%. Twice the atoms moved Al₂O₃'s by 2%, and SiO₂'s by −1 ± 8%. VASP's force constants, with our own sum, agreed within 3% in two cells.", "cautions": ["Some of these results are doubtful; see the notes after them."], "at_300_k_w_per_m_k": 0.716, "its_standard_error_over_the_cells": 0.02, "by_cell_at_300_k_w_per_m_k": {"1": 0.699, "2": 0.719, "3": 0.708, "4": 0.715, "5": 0.659, "6": 0.794}, "thermal_diffusivity_at_300_k_mm2_per_s": 0.311, "by_temperature_w_per_m_k": {"100 K": 0.342, "150 K": 0.483, "200 K": 0.587, "250 K": 0.662, "300 K": 0.716, "400 K": 0.783, "500 K": 0.82, "600 K": 0.842}, "notes_on_the_results": {"cautions": ["In cells 2, 3 and 5, some interpolated modes away from Γ are imaginary, and are left out."]}}, "minimum_thermal_conductivity": {"method": "Cahill and Pohl's formula, for comparison, with the speeds of sound from Voigt's averages of VASP's r²SCAN+rVV10 elastic constants. For those a learned potential proposed how the ions follow a strain.", "known_error": "For about 75 oxides and nitrides, the value at 300 K was a median 1.0 times the measured one, and 0.7 to 1.6 for eight in ten. Such cells' Young's moduli average about a fifth under the measured ones, so the speeds are probably a tenth low.", "longitudinal_and_transverse_speeds_km_per_s": [3.93, 2.07], "at_300_k_w_per_m_k": 0.72, "at_high_temperature_w_per_m_k": 0.77}, "thermodynamics": {"method": "Our harmonic sums over the same r²SCAN+rVV10 modes of our DFT code, at constant volume.", "known_error": "They weren't checked against measurements. They leave out anharmonicity, expansion, the glass transition and the configurational entropy.", "heat_capacity_j_per_g_k": {"100 K": 0.159, "150 K": 0.227, "200 K": 0.279, "250 K": 0.316, "300 K": 0.343, "400 K": 0.377, "500 K": 0.396, "600 K": 0.408}, "vibrational_entropy_at_300_k_j_per_k_and_mole_of_atoms": 23.1, "zero_point_energy_mev_per_atom": 62.2}, "vibrations": {"method": "Our sums over the same harmonic r²SCAN+rVV10 modes and Allen–Feldman diffusivities of our DFT code, with the cells pooled. A participation ratio is 1 where all atoms share a mode's energy equally.", "known_error": "They weren't checked against measurements. In four cells of various glasses, VASP's wavenumbers agreed within about 5 cm⁻¹ (root mean square). So small a cell describes the lowest band poorly, and overstates a localised mode's participation ratio.", "columns": ["per cent of the modes", "their mean diffusivity in mm²/s", "per cent of the conductivity at 300 K", "their mean participation ratio at Γ", "per cent of the infrared intensity at Γ, by the Born charges of every cell"], "by_wavenumber_per_cm": {"0 to 50": [4.4, 0.506, 9.2, 0.15, 0.5], "50 to 100": [11.3, 0.282, 13.0, 0.18, 2.1], "100 to 150": [8.4, 0.266, 8.9, 0.34, 4.6], "150 to 200": [8.2, 0.304, 9.6, 0.41, 5.3], "200 to 250": [8.7, 0.332, 10.7, 0.4, 6.0], "250 to 300": [8.5, 0.346, 10.5, 0.41, 8.7], "300 to 350": [7.7, 0.316, 8.2, 0.38, 8.7], "350 to 400": [7.2, 0.292, 6.6, 0.36, 8.7], "400 to 450": [6.9, 0.286, 5.8, 0.33, 9.2], "450 to 500": [5.8, 0.275, 4.3, 0.3, 9.4], "500 to 550": [5.0, 0.281, 3.5, 0.28, 9.3], "550 to 600": [4.3, 0.293, 2.8, 0.27, 7.5], "600 to 650": [3.7, 0.325, 2.5, 0.27, 8.3], "650 to 700": [2.8, 0.325, 1.7, 0.25, 3.9], "700 to 750": [2.4, 0.332, 1.3, 0.23, 3.5], "750 to 800": [2.4, 0.261, 0.9, 0.16, 2.3], "800 to 850": [2.0, 0.159, 0.4, 0.09, 1.7], "850 to 900": [0.3, 0.058, 0.0, 0.06, 0.2], "900 to 950": [0.1, 0.077, 0.0, 0.07, 0.1]}}, "dielectric_response": {"method": "Perturbation theory in r²SCAN+rVV10 by our DFT code, on a shifted 2×2×2 mesh, with the ions' part from the harmonic modes at Γ. One soft mode can dominate that part in a cell, so these are medians over every cell.", "known_error": "These weren't themselves checked against measurements. In 356 oxide cells both constants were a median 2% above those of a method in VASP, whose static constant erred by about 25% against measured oxides. That one was 1.6 to 1.8 times too high for five of nine films with much La or Zr, and only 0.4 to 0.6 of the four highest measured constants, those of Nb₂O₅, SrTa₂O₆, LaLuO₃ and a bismuth borate.", "electronic_dielectric_constant": 5.51, "static_dielectric_constant": 35.2, "mean_born_charges_e": {"Bi": 4.46, "O": -2.69, "Ti": 4.94}}, "run_times": ["r²SCAN+rVV10 relaxation, perturbation theory with a field and Allen–Feldman sums in our DFT code, 6 runs (99 atoms): 634 to 828 s each on 16 vCPUs (AMD EPYC)."]}